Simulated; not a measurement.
{"formula": "Ag2FeSnSe4", "space_group": "Pmn2_1", "property": "effective masses", "method": {"name": "r²SCAN+rVV10 without spin–orbit coupling or phonons, as the bare bands' conductivity masses, averaged over each edge's carriers at 300 K", "program": "The DFT code and BoltzTraP2 26.3.1", "known_error": "We have no test on magnets, whose masses depend strongly on the functional."}, "notes": ["A carrier's mass is the harmonic mean over directions.", "The distance to the next band is the least at one k-point, among the states within 0.1 eV of the edge.", "Spin–orbit coupling on its heavy atoms can change the masses markedly.", "The moments are held in their order, which a real crystal may have lost at 300 K. Another order, even of nearly the same energy, can halve or double a heavy mass.", "Values are capped at 50 mₑ. A heavier mass is only rough, and the interpolation's noise can make it far too light.", "The remaining notes are on the crystal's structure and ground state.", "r²SCAN+rVV10 can choose the wrong magnetic order, or give one to a crystal that really has none."], "caution": "Some of these results are doubtful; see the notes after them.", "structure": {"cell": {"a": 8.157, "b": 7.322, "c": 6.925}, "sites": [["Ag", "4b", 0.2475, 0.1789, 0], ["Fe", "2a", 0, 0.3353, 0.4763], ["Sn", "2a", 0, 0.6601, 0.9833], ["Se", "2a", 0, 0.3426, 0.8276], ["Se", "2a", 0, 0.6421, 0.3548], ["Se", "4b", 0.2411, 0.1638, 0.3758]], "relaxed_in": "r²SCAN+rVV10", "starting_structure": "a calculated one from the Materials Cloud three-dimensional crystals database, as copied in the data set Massive Atomic Diversity"}, "values": {"electron_mass_mₑ": 0.24, "electron_masses_by_direction_mₑ": {"along a": 0.18, "along c": 0.21, "along b": 0.42}, "electron_density_of_states_mass_mₑ": 0.22, "effective_density_of_conduction_states_at_300_K_per_cm3": 2.6e+18, "distance_to_the_next_conduction_band_of_its_spin_eV": 0.38, "hole_mass_mₑ": 1.9, "hole_masses_by_direction_mₑ": {"along a": 1.2, "along c": 1.3, "along b": "over 50"}, "hole_density_of_states_mass_mₑ": 3.6, "effective_density_of_valence_states_at_300_K_per_cm3": 1.7e+20, "distance_to_the_next_valence_band_of_its_spin_eV": 0.0}, "ground_state": {"method": "r²SCAN+rVV10", "program": "dft", "energy_above_hull_meV_per_atom": 46, "magnetic_order": "antiferromagnetic"}, "notes_on_the_results": {"notes": ["Holes: 1.20 mₑ along a, 1.28 along c and 330 along b, with a harmonic mean of 1.86. Their density-of-states mass, with all bands and valleys, is 3.61 mₑ. At the edge's own wavevector, the next band of its spin lies 0.09 eV lower. Among the states within 0.1 eV of the edge, that vertical distance falls to zero.", "HSE06 puts a band edge in another valley, so the masses may differ from these.", "The gap of these bands, 0.25 eV, is well under HSE06's, 0.95, but HSE06 can overstate the gaps of such compounds, so either may be the nearer.", "The real crystal may be a metal, without these band edges.", "The magnetic cell is twice as large as the crystal's primitive cell. That folds the bands, so the next band can be the same one, brought from another wavevector.", "The remaining notes are on the crystal's structure and ground state.", "Calculated moments can open a gap as narrow as this crystal's in one that is really a metal, as r²SCAN's do in TaSe₂, though a real gap may also be wider."]}, "run_times": {"this_property": ["r²SCAN+rVV10 single point with band energies, 9 runs (32 atoms, 48 k-points, spin-polarised): from 45 s (bands at 1 k-point) to 6.7 min (bands at 179 k-points) on 16 vCPUs (AMD EPYC), summing to 42 min.", "BoltzTraP2, band interpolation and Boltzmann transport (32 atoms, 12 bands, 513 irreducible k-points): 5 s on 4 vCPUs (AMD EPYC).", "Together these used 11 vCPU-hours."]}}